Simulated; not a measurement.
{"formula": "Cs2TcI5Cl", "space_group": "I4mm", "property": "magnetic ground state among collinear orders", "method": {"name": "r²SCAN+rVV10", "program": "dft", "known_error": "On insulators without a U in our tests, it told rightly whether a magnet has a net moment or is an antiferromagnet in 124 of 135, missed measured ordered moments by 0.4 μB on average, and gave an order to 9 of 22 that really have none. Its competing phases and elements may have used any of our builds. Put on one zero, their energies agreed within 0.13 meV per atom in nine of ten, but about one magnetic run in fifty ended in another state."}, "notes": ["The moments are spins alone, and a site's is that within a sphere whose radius is about 0.4 of its atom's shortest bond. That holds only a third to three quarters of a 4d or 5d ion's spin.", "The values with spin–orbit coupling rest on a further run, with no atom moved and the spins started along c. All the others leave it out.", "Without a U, the gap in r²SCAN+rVV10 of a compound with moments on an open d shell can be several times too narrow.", "With spin–orbit coupling a gap in r²SCAN+rVV10 is usually too narrow, so it needn't be nearer the real one than the gap without."], "caution": "Some of these results are doubtful; see the notes after them.", "structure": {"cell": {"a": 7.982, "c": 11.201}, "sites": [["Cs", "4b", 0, 0.5, 0], ["Tc", "2a", 0, 0, 0.2471], ["I", "2a", 0, 0, 0.4906], ["I", "8c", 0.2433, 0.2433, 0.2493], ["Cl", "2a", 0, 0, 0.0348]], "relaxed_in": "r²SCAN+rVV10", "starting_structure": "a calculated one from the Alexandria database"}, "values": {"magnetic_order": "antiferromagnetic", "kind_of_order_is_decided_in_this_method": true, "net_moment_μB_per_formula_unit": 0.0, "site_moments_μB": {"Tc": [2.1, -2.1], "Cl": [0.06, -0.06]}, "with_spin_orbit": {"sizes_of_spin_moments_μB": {"Tc": 2.09}}, "without_it_on_the_same_k_points": {"sizes_of_spin_moments_μB": {"Tc": 2.1}}, "list_of_orders": [{"order": "the ground state's order (spins opposed in half of the Tc–Tc pairs at 7.95 Å)", "energy_meV_per_magnetic_atom": -11.0}, {"order": "spins opposed in all of the Tc–Tc pairs at 7.95 Å", "energy_meV_per_magnetic_atom": -7.7}, {"order": "parallel spins", "energy_meV_per_magnetic_atom": 0}, {"order": "no moments", "energy_meV_per_magnetic_atom": 1488}]}, "ground_state": {"method": "r²SCAN+rVV10", "program": "dft", "energy_above_hull_meV_per_atom": 16}, "notes_on_the_results": {"notes": ["By their coarse meshes of k-points, the list's energies can be several meV off.", "Spins are opposed in half of the Tc–Tc pairs at 7.95 Å and in all at 7.98 Å. The spins form alternating (110) layers, 5.6 Å apart. With its spins parallel, the net moment is 3.00 μB per formula unit, which counts the spin outside the spheres too.", "This is the lowest state found from four collinear starts. The list's distances and energies, per Tc, are from rougher runs with fewer k-points, on the structure relaxed from parallel spins. With the two compared states relaxed and with the full k-points, this state lies 10.8 meV per Tc below parallel spins. In the list, the state at +1488 is a metal."]}}